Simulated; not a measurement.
{"formula": "Li2PaPt2", "space_group": "R-3m", "property": "electric field gradients and quadrupole couplings", "method": {"name": "r²SCAN", "program": "dft", "known_error": "These runs use's own PAW data, which differ from the ground state's."}, "notes": ["The gradients are for atoms at rest. Vzz is the tensor's principal value of largest size. A coupling is the size of eQVzz/h, for the isotope's tabulated quadrupole moment Q (Stone, IAEA, INDC(NDS)-0833, 2021).", "Spin–orbit coupling is left out, which can move the gradients at and beside Pa and Pt. In our tests it moved some heavy elements' by next to nothing, and Bi's in Bi₂Se₃ by over half.", "We haven't compared a gradient at Pt with measurement, so the known error doesn't cover it.", "The remaining notes are on the crystal's structure and ground state.", "Few compounds of Pa have been made, so a missing competing phase is likelier than usual.", "DFT can miss strong correlation in the 5f bands of protactinium, so the real states at the Fermi level may be quite different."], "caution": "Some of these results are doubtful; see the notes after them.", "values": {"sites": {"Li": {"Vzz_1e21_V_per_m2": -0.03}, "Pa": {"Vzz_1e21_V_per_m2": null}, "Pt": {"Vzz_1e21_V_per_m2": -25.4, "asymmetry": 0.0, "Vzz_axis": "along c (towards a neighbouring Pt)"}}}, "structure": {"cell": {"a": 4.039, "c": 18.289}, "sites": [["Li", "6c", 0, 0, 0.1855], ["Pa", "3a", 0, 0, 0], ["Pt", "6c", 0, 0, 0.4227]], "relaxed_in": "r²SCAN", "starting_structure": "a guess, made by putting other elements into another crystal's structure, and relaxing or resizing it with learned potentials"}, "ground_state": {"method": "r²SCAN", "program": "dft", "energy_above_hull_meV_per_atom": 0, "magnetic_order": "none"}, "notes_on_the_results": {"notes": ["In 10²¹ V/m², Vzz comes out as +7.85 (asymmetry 0.00) at Pa. That isn't given as a value, since the f shell may be partly filled, and this calculation can't be relied on for which of its orbitals are filled.", "By Löwdin's projections in the DFT code, Pt's d orbitals hold 8.98 electrons, and dxy + dx²−y² − (dxz + dyz)/2 − dz² is +0.05, with z along the axis of Vzz. These counts move charge from anions to cations, so they compare only between sites with like neighbours, and to about 0.03 electron. A positive imbalance makes Vzz more positive, but uneven p orbitals, which aren't counted, often outweigh it.", "The gradient at Pt is what is left of large parts that cancel.", "At Li, a coarser mesh of k-points may change the gradient by up to a quarter, or by 0.04 × 10²¹ V/m² where it is small.", "At Li the asymmetry comes out as 0.00, and 7Li's coupling and highest NQR line as 0.026 and 0.013 MHz. Only Vzz is given as a value, and it shows only that the gradient is near zero, since in a metal so small a one may be mostly the k-mesh's noise."]}, "run_times": {"this_property": ["r²SCAN single point with electric field gradients (5 atoms, 5,324 k-points): 60 s on 4 vCPUs (Intel Xeon).", "r²SCAN single point with electric field gradients on a coarser k-mesh as a check (5 atoms, 2,560 k-points): 60 s on 4 vCPUs (Intel Xeon).", "r²SCAN single point (5 atoms, 1,323 k-points): 10 s on 4 vCPUs (AMD EPYC).", "Together these used 8.7 vCPU-minutes."]}}